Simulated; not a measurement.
{"formula": "C7H7MnN7O", "space_group": "Cc", "property": "altermagnetism and spin splitting", "method": {"name": "r²SCAN+rVV10", "program": "dft", "known_error": "Its classing of a given order agreed with a second analysis for all 137 antiferromagnets in our tests, and r²SCAN overstated the largest splitting by 40% in the one metal that we set against photoemission (Yang et al., arXiv:2405.12575)."}, "notes": ["A mean splitting is over a k-mesh with points where symmetry allows no splitting, which in our tests made it typically 5% too low, and can hide most of a small one.", "The remaining notes are on the crystal's structure and ground state.", "r²SCAN makes azides too stable beside N₂. So an azide can seem stable though the real one would release energy by giving off N₂.", "Without a U, the gap in r²SCAN+rVV10 of a compound with moments on an open d shell can be several times too narrow.", "r²SCAN+rVV10 can choose the wrong magnetic order, or give one to a crystal that really has none."], "structure": {"cell": {"a": 11.218, "b": 11.21, "c": 8.487, "beta": 115.63}, "sites": [["Mn", "4a", 0.0006, 0.173, 0.002], ["C", "4a", 0.0941, 0.3964, 0.5924], ["C", "4a", 0.1395, 0.4866, 0.521], ["C", "4a", 0.1601, 0.2878, 0.6313], ["C", "4a", 0.2498, 0.4656, 0.4904], ["C", "4a", 0.2698, 0.2742, 0.597], ["C", "4a", 0.3127, 0.0624, 0.7222], ["C", "4a", 0.35, 0.1632, 0.6388], ["O", "4a", 0.4473, 0.1585, 0.6073], ["N", "4a", 0.0471, 0.0594, 0.3421], ["N", "4a", 0.1018, 0.1153, 0.2762], ["N", "4a", 0.1893, 0.2243, 0.0212], ["N", "4a", 0.2949, 0.2356, 0.1372], ["N", "4a", 0.3133, 0.3617, 0.5265], ["N", "4a", 0.4026, 0.2456, 0.2479], ["N", "4a", 0.4929, 0.5062, 0.4112], ["H", "4a", 0.0097, 0.4102, 0.6204], ["H", "4a", 0.0921, 0.4271, 0.9907], ["H", "4a", 0.1269, 0.2164, 0.6884], ["H", "4a", 0.2143, 0.0285, 0.637], ["H", "4a", 0.2899, 0.466, 0.9366], ["H", "4a", 0.3055, 0.0927, 0.8403], ["H", "4a", 0.3843, -0.0096, 0.7548]], "relaxed_in": "r²SCAN+rVV10", "starting_structure": "a measured one from the Crystallography Open Database"}, "values": {"is_altermagnet": true, "largest_spin_moment_within_a_sphere_μB": 4.06, "wave_type": "d", "mean_splitting_in_the_top_1_eV_of_filled_states_eV": 0.016, "mean_splitting_in_the_bottom_1_eV_of_empty_states_eV": 0.006, "largest_splitting_in_those_filled_states_eV": 0.067, "is_clearly_below_other_sorts_of_order": true, "best_other_order_less_best_altermagnet_meV_per_magnetic_atom": 10}, "ground_state": {"method": "r²SCAN+rVV10", "program": "dft", "energy_above_hull_meV_per_atom": 319, "magnetic_order": "antiferromagnetic"}, "notes_on_the_results": {"notes": ["In the calculated order, spins are opposed in all of the Mn–Mn pairs at 5.64 Å and in all at 5.75 Å. The real crystal's pattern can be another.", "It is an altermagnet, of d-wave type. No translation or inversion takes one spin's atoms to the other's, but a glide reflection does. So the two spins' bands are split, with a sign that changes across two surfaces through Γ. Of the orders that were searched, the best that isn't an altermagnet lies 10 meV per Mn higher. That compares the best order of each sort on the structure and k-points of the search's rougher runs, and so leaves out what each gains by relaxing. An order that alternates from cell to cell is no altermagnet. For each of the 5 distinct ways to double the cell, the one that is most like this order was also run, with no atom moved from this order's own relaxed structure. The lowest of those, which alternates across the (1 1 −1) planes, lies 12 meV per Mn higher. The energy that is given for the best other order counts the lowest of the doubled cells too.", "The splittings leave out spin–orbit coupling, and are between each band and the same band of the other spin at its k-point. The largest splitting found in the top 1 eV of the filled states is 0.067 eV, between −0.08 and −0.01 eV from the valence top, at the zone-boundary point k = (0.5, 0.5, −0.5). Bands are paired in order of energy, which understates a splitting where they cross. Here k is in the reciprocal axes of the conventional cell."]}, "run_times": {"this_property": ["r²SCAN+rVV10 single point, 6 runs (spin-polarised): from 48 s (46 atoms, 4×4×4 k-mesh) to 74 s (92 atoms, 32 k-points) on 16 vCPUs (AMD EPYC), summing to 6.2 min."]}}